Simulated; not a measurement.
{"formula": "RhPt2Cu", "space_group": "R-3m", "property": "plasma frequency and Fermi velocity", "method": {"name": "r²SCAN", "program": "The DFT code and BoltzTraP2 26.3.1", "known_error": "In our tests on 28 metals, its plasma frequencies missed the measured ones by 13% in the median and were mostly too high, most of all in the magnets Fe and FeSn, at 1.7 and 2.6 times the measured."}, "notes": ["BoltzTraP2 interpolated the bands from 2475 irreducible k-points. The sums over the Fermi surface are at 300 K, without spin–orbit coupling. The plasma frequency is Drude's, unscreened. All electrons are taken to have one mean free path λ, which isn't calculated. Correlations that make electrons heavier are left out.", "These are the figures of the magnetic order that is given, and can change much with that order.", "The remaining notes are on the crystal's structure and ground state.", "The magnetic orders were compared without spin–orbit coupling, which is strong on Rh, and can change which is lowest."], "caution": "The crystal's structure or ground state is in some doubt; see the notes after the results.", "values": {"plasma_frequency_eV": 6.69, "rms_fermi_velocity_1e5_m_per_s": 4.79, "resistivity_times_mean_free_path_1e-16_ohm_m2": 5.93, "lowest_plasma_frequency_eV": 4.98, "highest_plasma_frequency_eV": 7.4, "resistivity_times_mean_free_path_along_best_axis_1e-16_ohm_m2": 4.91, "resistivity_times_mean_free_path_along_worst_axis_1e-16_ohm_m2": 10.2, "spin_polarisation_of_current_percent": 5}, "structure": {"cell": {"a": 2.724, "c": 26.338}, "sites": [["Rh", "3a", 0, 0, 0], ["Pt", "6c", 0, 0, 0.2471], ["Cu", "3b", 0, 0, 0.5]], "relaxed_in": "r²SCAN", "starting_structure": "a calculated one from the Alexandria database"}, "ground_state": {"method": "r²SCAN", "program": "dft", "energy_above_hull_meV_per_atom": 48, "magnetic_order": "ferromagnetic"}, "notes_on_the_results": {"notes": ["The plasma frequency is 7.40 eV in the ab plane and 4.98 along c, with a root mean square of 6.69.", "The resistivity times λ is 4.91 × 10⁻¹⁶ Ω m² in the ab plane and 10.2 along c, with a harmonic mean of 5.93.", "The mean plasma frequency is 4.85 eV for the majority spin and 4.62 eV for the minority spin, which add in squares. In these sums the two spins have 0.46 and 0.59 states per eV and atom, with root-mean-square velocities of 5.23 and 4.42 × 10⁵ m/s. With one relaxation time, the current's spin polarisation is 5%, in favour of the majority spin.", "The remaining notes are on the crystal's structure and ground state.", "The crystal lies 48 meV per atom above another structure of this formula, one from Alexandria in space group Cmmm.", "DFT often gives a metal weak moments that the real one lacks, so this one's may not be real."]}, "run_times": {"this_property": ["r²SCAN single point with band energies, 10 runs (4 atoms, 3,456 k-points, spin-polarised): from 17 s (bands at 532 k-points) to 26 s (bands at 320 k-points) on 16 vCPUs (Intel Xeon), summing to 3.4 min.", "BoltzTraP2, band interpolation and Boltzmann transport, 4 runs (4 atoms, 18 bands): from 31 s (338 irreducible k-points) to 76 s (2,475 irreducible k-points) on 4 vCPUs (AMD EPYC), summing to 3.3 min.", "Together these used 67 vCPU-minutes."]}}